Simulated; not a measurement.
{"formula": "NaLaNiWO6", "space_group": "P2_1/m", "property": "surface energy and band edges", "of": {"face": "(0 0 1)", "termination": "half a plane of Na2O2, with WO2 at 1.72 Å beneath it as cut"}, "method": {"name": "r²SCAN+U (U = 2.4 eV on Ni and 3 eV on W) on a slab, with HSE06 for the band edges that are marked so", "program": "dft", "known_error": "Magnets with a gap are untested, and on ten faces of other crystals ionisation energies were on average 0.8 eV too low in r²SCAN and 0.4 eV off in HSE06, and up to 1.7 and 1.1 too low. No slab in those tests had a U."}, "notes": ["The slab was started in the crystal's magnetic order, and no other was tried at the face.", "The band edges are the crystal's own, and leave out the face's states in the gap.", "The moments are sizes, for each element's outermost atoms, however deep those lie. Each is within a sphere whose radius is about 0.4 of its atom's shortest bond, so a change in that bond at the face changes the value by that alone.", "The cut leaves half of one plane on each side, and a face that ends in a whole plane can have very different values.", "The cut breaks 39.4 Na–O (2.53 to 3.09 Å) and 6.6 Ni–O (2.04 Å) bonds per nm², for the two new faces together.", "With a U, the d or f electrons at a face may have several states, and no other was sought.", "The slab is bare and stoichiometric. A learned potential (PET-OMat) chose its cut and starting positions, from which r²SCAN+U relaxed it, with its middle held. A reconstruction may have been missed.", "The remaining notes are on the crystal's structure and ground state.", "In our tests on oxides of divalent Mn or Ni, the gap in r²SCAN with a U was mostly too narrow, by up to 1.8 eV.", "With spin–orbit coupling a gap in r²SCAN+U is usually too narrow, so it needn't be nearer the real one than the gap without.", "r²SCAN+U can choose the wrong magnetic order, or give one to a crystal that really has none."], "caution": "Some of these results are doubtful; see the notes after them.", "structure": {"cell": {"a": 5.529, "b": 5.503, "c": 7.837, "beta": 90.24}, "sites": [["Na", "2e", 0.2344, 0.25, 0.5], ["La", "2e", 0.2513, 0.25, -0.0014], ["Ni", "2e", 0.7476, 0.25, 0.7471], ["W", "2e", 0.7503, 0.25, 0.2707], ["O", "2e", 0.6661, 0.25, 0.4933], ["O", "2e", 0.8235, 0.25, 0.0069], ["O", "4f", 0.0148, 0.5058, 0.7192], ["O", "4f", 0.4914, 0.51, 0.7998]], "relaxed_in": "r²SCAN+U (U = 2.4 eV on Ni and 3 eV on W)", "starting_structure": "a calculated one from the Open Quantum Materials Database", "slab": {"atoms": 120, "thickness_A": 23.5, "surface_cell": {"a": 5.5, "b": 11.06, "gamma": 90.0}}}, "values": {"surface_energy_J_per_m2": 0.75, "ionisation_energy_eV": 5.54, "electron_affinity_eV": 1.89, "ionisation_energy_hse06_eV": 6.18, "electron_affinity_hse06_eV": 1.67, "gap_at_face_eV": 3.27, "empty_surface_states_below_conduction_bottom_eV": 0.38, "tensile_surface_stress_averaged_over_directions_N_per_m": 1.2, "outer_atoms_move_out_from_slab_middle_A": {"O": 0.02, "Na": -0.34}, "moment_within_spheres_of_topmost_atoms_μB": {"Ni": 1.65}, "their_moment_within_spheres_in_the_crystal_μB": {"Ni": 1.71}}, "ground_state": {"method": "r²SCAN+U", "program": "dft", "energy_above_hull_meV_per_atom": 0, "magnetic_order": "antiferromagnetic"}, "notes_on_the_results": {"notes": ["Relaxed in a learned potential, the crystal itself gains a little by distorting, which may have lowered this surface energy by up to 0.04 J/m².", "The values leave out spin–orbit coupling, which takes the crystal's gap from 3.65 to 3.54 eV, and can move both band edges.", "The remaining notes are on the crystal's structure and ground state.", "The ground state's band edges weren't searched for again with spin–orbit coupling, so its gap with that may be too wide."]}, "run_times": {"this_property": ["The learned potential PET-OMat, first guess at the structure, which DFT may not use (40 atoms): 8 s on 4 vCPUs (Intel Xeon).", "The learned potential PET-OMat, screening and relaxations of candidate slabs, 4 runs: from 5.0 min (at most 96 atoms, 1 face) to 16 min (at most 200 atoms, 9 faces) on 16 vCPUs (AMD EPYC), summing to 32 min.", "r²SCAN+U relaxation in a fixed cell, 8 runs (spin-polarised, cell with vacuum): from 89 s (80 atoms, 6 k-points, 6 steps) to 5.0 min (120 atoms, 6 k-points, 8 steps) on 16 vCPUs (AMD EPYC), summing to 21 min.", "r²SCAN+U single point, 15 runs (spin-polarised): from 18 s (40 atoms, 45 k-points) to 2.6 min (120 atoms, 8 k-points, cell with vacuum) on 16 vCPUs (AMD EPYC), summing to 19 min.", "r²SCAN+U single point with band energies, 6 runs (spin-polarised): from 12 s (40 atoms, 12 k-points, bands at 1 k-point) to 5.8 min (120 atoms, 8 k-points, bands at 18 k-points, cell with vacuum) on 16 vCPUs (AMD EPYC), summing to 21 min.", "HSE06 single point with band energies (40 atoms, 12 k-points, bands at 3 k-points, spin-polarised): 50 s on 16 vCPUs (AMD EPYC).", "HSE06 single point, 4 runs (80 atoms, spin-polarised, cell with vacuum): from 5.5 min (3 k-points) to 14 min (6 k-points) on 16 vCPUs (AMD EPYC), summing to 33 min.", "Together these used 34 vCPU-hours.", "These runs were for 4 cuts of its faces together."]}}